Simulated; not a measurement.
{"formula": "MnAm2O2Se2", "space_group": "P-4m2", "property": "magnetic ordering temperature, exchange couplings and magnons", "method": {"name": "r²SCAN fit to collinear orders' energies, with a classical Monte Carlo", "program": "The DFT code and UppASD 6.0.2", "known_error": "On insulators in our tests, it came within a quarter of the measured ordering temperature for 8 of 17, and was mostly too high."}, "notes": ["These values belong to the calculated collinear order, which may well not be the real one, and another order would have others.", "The couplings are from the energies of collinear orders, with the relaxed crystal held. 21 runs were made, in cells of up to 14 atoms. The k-meshes have 64 to 128 points. The order's distortion, which is averaged out of the structure, is left out of these runs too. It lowers the calculated order, so the model can understate that order's stability and its ordering temperature.", "The Curie–Weiss temperature is much rougher than an ordering temperature, and can have the wrong sign where couplings compete.", "For Cr, Mn, Fe and Ni, r²SCAN's couplings are about 1.2 to 2.2 times too strong (judging by Alaei et al., arXiv:2504.15764). Classical spins order too low, which partly hides that in the temperature.", "The remaining notes are on the crystal's structure and ground state.", "Nearly all the compounds of Am from which the hull is built are copies of like elements' compounds, so a missing competing phase is likelier than usual.", "A partly filled 5f shell has several states in r²SCAN, and a calculation can end in one that is up to 0.1 eV per atom above the lowest, with another gap and another ranking of the magnetic orders. In our tests against measurement, r²SCAN bound trivalent americium too weakly, by about 0.8 eV for each Am atom, and tetravalent by 0.4. So it can make americium divalent where it really isn't.", "The ground state's moments on americium are the spins alone, without the orbital moments that spin–orbit coupling brings. In trivalent americium, the usual kind, the orbital moment cancels the spin, so americium may really have no moment.", "r²SCAN puts the filled 5f levels of americium too high and the empty ones too low, so the real gap may be much wider than r²SCAN's.", "The ground state's two gaps alone don't show whether spin–orbit coupling has inverted the bands.", "With spin–orbit coupling a gap in r²SCAN is usually too narrow, unless the bands are inverted, so it needn't be nearer the real one than the gap without.", "r²SCAN can choose the wrong magnetic order, or give one to a crystal that really has none."], "caution": "Some of these results are doubtful; see the notes after them.", "structure": {"cell": {"a": 3.928, "c": 9.062}, "sites": [["Mn", "1a", 0, 0, 0], ["Am", "2g", 0, 0.5, 0.3646], ["O", "1c", 0.5, 0.5, 0.5], ["O", "1d", 0, 0, 0.5], ["Se", "2g", 0, 0.5, 0.8247]], "relaxed_in": "r²SCAN", "starting_structure": "a guess, made by putting other elements into another crystal's structure, with its cell estimated from like compounds, by learned potentials and a fit to DFT's volumes"}, "values": {"neel_temperature_K": null}, "ground_state": {"method": "r²SCAN", "program": "dft", "energy_above_hull_meV_per_atom": 18, "magnetic_order": "antiferromagnetic", "kind_of_order_is_decided_in_this_method": false}, "notes_on_the_results": {"notes": ["Because of the f moments of Am, none of the figures below is given as a value.", "They are fitted to E = −Σ J e·e over pairs of unit vectors, so a positive J favours parallel spins. There are 11 couplings, out to 7.2 Å, which take in those of longer bonds. Of the couplings, 3 are too small to tell from none, and taken as none. The fit has no separate term for 2 bonds within that reach, the shortest at 6.68 Å, so their couplings are either missing or taken in by others. The fit misses the energies by 0.40 meV per spin, where those energies span 61 meV per spin. The spins are Mn 5.0 and Am 6.0 μB, by the orders' net moments. Spin–orbit coupling is left out, and the functional describes the f moments of Am badly, so what follows may be far from the truth. One of the orders lies 18 meV per spin below the calculated order.", "The chief couplings in meV, each with the first atom's number of such neighbours and how their spins lie: Am–Am +4.0 (4 at 3.71 Å, half opposed), +5.0 (2 at 3.93 Å, opposed), +4.7 (2 at 3.93 Å, opposed); Mn–Am −5.8 (4 at 3.84 Å, half opposed), +0.9 (8 at 5.50 Å, half opposed), −0.40 (4 at 6.08 Å, half opposed); Mn–Mn −32.0 (4 at 3.93 Å, opposed), −0.9 (4 at 5.56 Å, parallel).", "All of one atom's couplings add up to: Mn +124, Am −19.4 meV. In such a sum each counts as positive where it favours this order. In the model, parallel spins lie 30 meV per spin above this order, with the structure held.", "Cooled in UppASD, the model ends in a spiral or canted state, 18 meV per spin below this order. That gain is 56.4% of the cooled state's energy. In that state the Am–Am pairs at 3.71 Å that are opposed in this order have a mean cosine of +1.00, and the Am–Am pairs at 3.93 Å that are opposed in this order have a mean cosine of +1.00.", "In a classical Monte Carlo (UppASD) the cooled state orders at 173 K, against 481 K in mean field. That state isn't the collinear order that was calculated. In one direction its order has next to no stiffness, since its layers or chains are hardly coupled or since couplings cancel, and a lone layer or chain of such spins never quite orders. So the Monte Carlo's figure is only an estimate: the temperature at which the order spreads across the finite sample that was simulated, or across one of its layers. Whether and where the real crystal orders would depend on its anisotropy and on quantum fluctuations, which are left out. The Curie–Weiss temperature is −72 K for these classical spins.", "With the same couplings, quantum spins that all had one S would have mean-field and Curie–Weiss temperatures (S + 1)/S times as large as these classical ones. But the model's moments differ in size, and if the real spins do too, no such factor holds.", "The remaining notes are on the crystal's structure and ground state.", "The magnetic order is undecided, since the states that were compared may fill their orbitals differently.", "In its magnetic order, a distortion shifts atoms by up to 0.01 Å, which is averaged out in the structure that is given."]}, "run_times": {"this_property": ["r²SCAN single point, 18 runs (spin-polarised): from 50 s (7 atoms, 128 k-points) to 6.0 min (14 atoms, 64 k-points) on 4 vCPUs (Intel Xeon), summing to 57 min.", "r²SCAN single point, 3 runs (14 atoms, 72 k-points, spin-polarised): 40 to 92 s each on 16 vCPUs (Intel Xeon), summing to 3.3 min.", "UppASD, classical Heisenberg Monte Carlo temperature scan with the model's ground state (6 spins and 56 couplings per cell, supercells of some thousands of spins): 2.0 min on 16 vCPUs (AMD EPYC).", "Together these used 5.2 vCPU-hours."]}}